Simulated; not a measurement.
{"material": "amorphous Nb₀.₇B₀.₃O₂.₂ on Si", "family": "amorphous insulators on silicon, germanium and other cubic channels", "design": {"channel": "Si", "host": "Nb", "guest": "B", "share": 0.3, "nitrogen": 0}, "what": "one periodic stack of amorphous Nb₀.₇B₀.₃O₂.₂ and Si(001), with two interfaces", "formula": "Nb25B11O95Si88", "method": "A stack is periodic, with two abrupt interfaces on Si(001), and has no native oxide, interlayer, hydrogen or fixed charge. The insulator has just enough extra anions to take the electrons of the faces' cut bonds. The insulator was melted and quenched between the faces by the learned potential PET-MAD, with every mass set to 25 u, under restraints that keep the channel whole, its back bonds free of anions, the anions apart and the film unpolarised. Then r²SCAN relaxed it for up to about eight steps at one k-point, with the channel's inner planes held, and lined up the two sides by the potentials at their atoms. The insulator's edges are medians over 6 cells of the glass alone, which PET-MAD quenched and r²SCAN relaxed. They are from PBE0 with 1/ε∞ of exact exchange, in one snapshot of PET-MAD's zero-point and 300 K vibrations. The channel's edges are HSE06's at r²SCAN's lattice, with the valence edge raised as spin–orbit coupling raises r²SCAN's. The code is our DFT code, but for the channel's lattice and spin–orbit shift and the glass's ε∞, which are VASP's.", "check_against_measurements": {"summary": "This method failed its check, against internal photoemission from one group on 12 channels and photoemission from seven groups on silicon. Between channels, a change in the insulator's conduction edge over the channel's valence edge was 0.68 eV off (root mean square), where 0.5 was allowed and predicting no change gives 0.70. A change of insulator was 0.69 eV off for electrons, against 0.64, and 0.87 for holes, against 0.92. Without silica, both were about twice as far off as predicting no change. Against internal photoemission, the conduction edges of insulators other than silica lay 0.5 eV too low on silicon, on average, and 0.5 eV too high on germanium. Barriers for holes were 0.7 eV too high on average, and Al₂O₃'s and HfO₂'s on silicon 0.9 to 2.3 eV too high. Nine of the alloy channels weren't compared, SiGe among them. The channel's gap, which the barrier for electrons subtracts, is unchecked, as are the density, the permittivity and the bonds.", "properties": {}}, "caveats": ["The potential feels no long-range field, and it sets where the ions near the interface end up, and so the interface's dipole. Melting eight pairs again in r²SCAN moved their mean barriers by up to 0.7 eV, and the standard errors leave that out.", "A stack has a gap if r²SCAN gives it over 0.3 eV at its one k-point. The others are averaged in, and the mean is unsound if they are the majority.", "By our own rule, a cell is partly crystallised if its cations' strongest Bragg peak is over half a perfect crystal's. Glassy ones have 0.15 to 0.4 of it, and some lie between.", "The hybrid's gaps of these glasses can miss those of real films by about 2 eV either way. Silica's is 9.9 eV against a measured 8.9 (Afanas'ev and Stesmans, 2000)."], "this_stack": {"electron_barrier_ev": 0.174, "hole_barrier_ev": 4.159, "r2scan_gap_at_one_k_point_ev": 0.451}, "mean_of_all_stacks": {"electron_barrier_ev": null, "hole_barrier_ev": null, "percent_with_a_gap": 40.0}, "partly_crystallised": false, "strongest_bragg_peak_of_the_cations": 0.26, "mean_atom_of_the_channel_faces": {"bonds_to_insulator_anions": 2.0, "bonds_to_insulator_cations": 0.0, "bonds_along_the_face": 0.0, "share_with_under_four_bonds": 0.0}, "largest_force_left_ev_angstrom": 0.44, "quench_ps": 13.8, "structure_from_learned_potential": {"lattice_angstrom": [[10.88, 0.0, 0.0], [0.0, 10.88, 0.0], [0.0, 0.0, 38.011]], "sites_fractional": [["Si", 0.9835, 0.9714, 0.3573], ["Si", 0.2427, 0.2843, 0.3622], ["Si", 0.9816, 0.4868, 0.3521], ["Si", 0.2771, 0.7845, 0.3574], ["Si", 0.4803, 0.9956, 0.3595], ["Si", 0.7919, 0.2713, 0.3551], ["Si", 0.4641, 0.4752, 0.36], ["Si", 0.7661, 0.7742, 0.3569], ["Si", 0.128, 0.3848, 0.3189], ["Si", 0.3611, 0.1341, 0.3264], ["Si", 0.1275, 0.8743, 0.3206], ["Si", 0.375, 0.6275, 0.324], ["Si", 0.6233, 0.3728, 0.3259], ["Si", 0.8855, 0.1222, 0.321], ["Si", 0.623, 0.8857, 0.3234], ["Si", 0.864, 0.6269, 0.3205], ["Si", 0.0056, 0.251, 0.2855], ["Si", 0.2503, 0.0053, 0.2868], ["Si", 0.9995, 0.7471, 0.2861], ["Si", 0.2549, 0.5076, 0.2854], ["Si", 0.4975, 0.2486, 0.2887], ["Si", 0.7517, 0.0023, 0.2863], ["Si", 0.5029, 0.7519, 0.2876], ["Si", 0.7416, 0.4972, 0.2866], ["Si", 0.125, 0.125, 0.2504], ["Si", 0.375, 0.375, 0.2504], ["Si", 0.125, 0.625, 0.2504], ["Si", 0.375, 0.875, 0.2504], ["Si", 0.625, 0.125, 0.2504], ["Si", 0.875, 0.375, 0.2504], ["Si", 0.625, 0.625, 0.2504], ["Si", 0.875, 0.875, 0.2504], ["Si", 0.0, 0.0, 0.2147], ["Si", 0.25, 0.25, 0.2147], ["Si", 0.0, 0.5, 0.2147], ["Si", 0.25, 0.75, 0.2147], ["Si", 0.5, 0.0, 0.2147], ["Si", 0.75, 0.25, 0.2147], ["Si", 0.5, 0.5, 0.2147], ["Si", 0.75, 0.75, 0.2147], ["Si", 0.125, 0.375, 0.1789], ["Si", 0.375, 0.125, 0.1789], ["Si", 0.125, 0.875, 0.1789], ["Si", 0.375, 0.625, 0.1789], ["Si", 0.625, 0.375, 0.1789], ["Si", 0.875, 0.125, 0.1789], ["Si", 0.625, 0.875, 0.1789], ["Si", 0.875, 0.625, 0.1789], ["Si", 0.0, 0.25, 0.1431], ["Si", 0.25, 0.0, 0.1431], ["Si", 0.0, 0.75, 0.1431], ["Si", 0.25, 0.5, 0.1431], ["Si", 0.5, 0.25, 0.1431], ["Si", 0.75, 0.0, 0.1431], ["Si", 0.5, 0.75, 0.1431], ["Si", 0.75, 0.5, 0.1431], ["Si", 0.125, 0.125, 0.1073], ["Si", 0.375, 0.375, 0.1073], ["Si", 0.125, 0.625, 0.1073], ["Si", 0.375, 0.875, 0.1073], ["Si", 0.625, 0.125, 0.1073], ["Si", 0.875, 0.375, 0.1073], ["Si", 0.625, 0.625, 0.1073], ["Si", 0.875, 0.875, 0.1073], ["Si", 0.0015, 0.001, 0.0716], ["Si", 0.2422, 0.2577, 0.0726], ["Si", 0.9979, 0.5043, 0.0699], ["Si", 0.2468, 0.7544, 0.0701], ["Si", 0.4958, 0.004, 0.0712], ["Si", 0.7486, 0.2527, 0.071], ["Si", 0.5017, 0.5003, 0.0727], ["Si", 0.749, 0.7524, 0.0721], ["Si", 0.1245, 0.3813, 0.0337], ["Si", 0.3675, 0.1359, 0.0381], ["Si", 0.1259, 0.8842, 0.0328], ["Si", 0.3801, 0.6274, 0.0376], ["Si", 0.6244, 0.3797, 0.0354], ["Si", 0.8775, 0.1289, 0.0368], ["Si", 0.6285, 0.8827, 0.0369], ["Si", 0.8726, 0.6329, 0.0344], ["Si", 0.0146, 0.2345, 0.9994], ["Si", 0.2306, 0.0403, 0.9987], ["Si", 0.9696, 0.7867, 0.9992], ["Si", 0.2798, 0.4862, 0.0011], ["Si", 0.4752, 0.2736, 0.0022], ["Si", 0.7662, 0.9945, 0.0006], ["Si", 0.5272, 0.7332, 0.0037], ["Si", 0.727, 0.525, 0.9993], ["O", 0.7939, 0.9283, 0.781], ["O", 0.2056, 0.4888, 0.6721], ["O", 0.2973, 0.2449, 0.6637], ["O", 0.5312, 0.0554, 0.3961], ["O", 0.4251, 0.5406, 0.6453], ["O", 0.03, 0.562, 0.3863], ["B", 0.1289, 0.5851, 0.6793], ["O", 0.0164, 0.0273, 0.8745], ["O", 0.7996, 0.6578, 0.8352], ["O", 0.0331, 0.696, 0.8895], ["Nb", 0.4015, 0.1927, 0.8664], ["O", 0.1187, 0.4788, 0.8406], ["O", 0.8936, 0.304, 0.4555], ["O", 0.5043, 0.5426, 0.3975], ["O", 0.4829, 0.2874, 0.9], ["O", 0.9498, 0.2863, 0.9639], ["O", 0.3854, 0.8822, 0.3676], ["O", 0.1188, 0.1338, 0.9879], ["O", 0.6402, 0.1173, 0.7524], ["B", 0.1917, 0.1764, 0.6616], ["O", 0.3591, 0.3761, 0.3719], ["O", 0.2523, 0.8026, 0.9317], ["O", 0.0479, 0.9861, 0.3964], ["O", 0.6206, 0.4389, 0.5901], ["Nb", 0.4119, 0.9058, 0.9347], ["O", 0.8611, 0.524, 0.5969], ["O", 0.2859, 0.0564, 0.8774], ["B", 0.6114, 0.2882, 0.902], ["O", 0.7404, 0.7984, 0.9013], ["Nb", 0.9165, 0.8548, 0.798], ["O", 0.8394, 0.2678, 0.5774], ["B", 0.038, 0.583, 0.4218], ["O", 0.8713, 0.4891, 0.7004], ["O", 0.7768, 0.4711, 0.9623], ["Nb", 0.3252, 0.9298, 0.7617], ["O", 0.2643, 0.0153, 0.8033], ["O", 0.9613, 0.3177, 0.8886], ["O", 0.7609, 0.1945, 0.3904], ["O", 0.469, 0.8521, 0.8915], ["O", 0.4753, 0.7993, 0.9681], ["Nb", 0.4004, 0.3195, 0.7725], ["O", 0.5339, 0.3469, 0.6633], ["O", 0.8657, 0.8889, 0.9885], ["O", 0.6445, 0.2612, 0.4563], ["O", 0.2412, 0.2954, 0.8853], ["O", 0.8757, 0.8707, 0.3667], ["Nb", 0.0977, 0.8452, 0.4251], ["O", 0.2505, 0.7781, 0.7649], ["Nb", 0.1038, 0.3252, 0.8613], ["Nb", 0.9169, 0.3805, 0.734], ["B", 0.0071, 0.2874, 0.6634], ["O", 0.4004, 0.4844, 0.7895], ["O", 0.1163, 0.1887, 0.8295], ["B", 0.5261, 0.0676, 0.7581], ["O", 0.0366, 0.9817, 0.8012], ["O", 0.325, 0.941, 0.71], ["Nb", 0.713, 0.4921, 0.846], ["O", 0.9787, 0.2327, 0.7668], ["Nb", 0.8861, 0.5235, 0.6452], ["O", 0.6698, 0.364, 0.8789], ["Nb", 0.6609, 0.1263, 0.4259], ["Nb", 0.1863, 0.6462, 0.8503], ["Nb", 0.5805, 0.4783, 0.6357], ["B", 0.6149, 0.1286, 0.9493], ["O", 0.0225, 0.7342, 0.9625], ["O", 0.3772, 0.3798, 0.9883], ["O", 0.5007, 0.9431, 0.7641], ["B", 0.6614, 0.2425, 0.7534], ["O", 0.0229, 0.5007, 0.7584], ["Nb", 0.6613, 0.5742, 0.4168], ["O", 0.1537, 0.2664, 0.3966], ["Nb", 0.0624, 0.316, 0.4404], ["Nb", 0.8578, 0.7055, 0.8795], ["Nb", 0.9008, 0.4089, 0.9302], ["O", 0.9234, 0.3566, 0.6451], ["Nb", 0.3588, 0.4013, 0.6762], ["O", 0.9036, 0.866, 0.8508], ["O", 0.1721, 0.0378, 0.7396], ["O", 0.7421, 0.465, 0.3946], ["O", 0.8661, 0.4448, 0.5179], ["O", 0.823, 0.5357, 0.8917], ["O", 0.2126, 0.7616, 0.3958], ["O", 0.5487, 0.5461, 0.8324], ["O", 0.1416, 0.6489, 0.7097], ["O", 0.1472, 0.2605, 0.4741], ["O", 0.0729, 0.689, 0.8094], ["O", 0.0067, 0.6965, 0.4349], ["B", 0.4354, 0.5547, 0.8175], ["O", 0.7912, 0.0262, 0.8782], ["O", 0.6726, 0.216, 0.9245], ["O", 0.7414, 0.0098, 0.4457], ["O", 0.7134, 0.7232, 0.395], ["O", 0.183, 0.0636, 0.6764], ["O", 0.3925, 0.2686, 0.8227], ["O", 0.4209, 0.138, 0.7571], ["O", 0.1966, 0.8296, 0.8536], ["O", 0.7655, 0.2964, 0.7402], ["O", 0.5734, 0.3179, 0.7671], ["O", 0.079, 0.4915, 0.4432], ["O", 0.53, 0.193, 0.9715], ["O", 0.7123, 0.0659, 0.9677], ["Nb", 0.6277, 0.9357, 0.8757], ["O", 0.009, 0.2886, 0.6996], ["Nb", 0.1133, 0.1512, 0.7783], ["O", 0.6235, 0.6292, 0.9897], ["O", 0.092, 0.2247, 0.6447], ["O", 0.9638, 0.7661, 0.7531], ["O", 0.3052, 0.0112, 0.9631], ["O", 0.7146, 0.5695, 0.6531], ["Nb", 0.0935, 0.6632, 0.7588], ["B", 0.2275, 0.0163, 0.7066], ["B", 0.9, 0.9818, 0.8692], ["O", 0.5414, 0.0275, 0.9307], ["O", 0.5291, 0.0849, 0.8594], ["O", 0.6678, 0.3378, 0.5233], ["O", 0.169, 0.8983, 0.4617], ["O", 0.7858, 0.4123, 0.8131], ["O", 0.691, 0.5293, 0.4646], ["O", 0.2254, 0.2734, 0.7679], ["Nb", 0.7572, 0.3779, 0.4836], ["O", 0.2333, 0.5708, 0.9684], ["O", 0.0267, 0.506, 0.9353], ["O", 0.6324, 0.8669, 0.8358], ["O", 0.3425, 0.6306, 0.8301], ["Nb", 0.7798, 0.4011, 0.5622], ["O", 0.91, 0.3603, 0.3637], ["Nb", 0.1527, 0.6678, 0.9336], ["Nb", 0.1645, 0.9916, 0.8479], ["O", 0.2372, 0.5897, 0.8942], ["O", 0.3804, 0.3973, 0.7231], ["O", 0.032, 0.6111, 0.6563]]}, "structure_after_r2scan": {"lattice_angstrom": [[10.88, 0.0, 0.0], [0.0, 10.88, 0.0], [0.0, 0.0, 38.011]], "sites_fractional": [["Si", 0.983, 0.9723, 0.3552], ["Si", 0.2485, 0.2849, 0.3616], ["Si", 0.9799, 0.4766, 0.3533], ["Si", 0.2713, 0.7835, 0.3575], ["Si", 0.4802, 0.987, 0.3606], ["Si", 0.7804, 0.269, 0.3524], ["Si", 0.4684, 0.4761, 0.3591], ["Si", 0.7659, 0.7746, 0.3573], ["Si", 0.128, 0.382, 0.319], ["Si", 0.3642, 0.1313, 0.3277], ["Si", 0.1278, 0.8751, 0.3195], ["Si", 0.3724, 0.6275, 0.3246], ["Si", 0.6219, 0.3769, 0.3238], ["Si", 0.8794, 0.1193, 0.3203], ["Si", 0.622, 0.883, 0.3234], ["Si", 0.867, 0.6246, 0.3229], ["Si", 0.0038, 0.2489, 0.2854], ["Si", 0.2525, 0.0062, 0.2866], ["Si", 0.9983, 0.7456, 0.2864], ["Si", 0.2541, 0.5062, 0.2854], ["Si", 0.4963, 0.2475, 0.2884], ["Si", 0.7487, 0.9991, 0.2857], ["Si", 0.5012, 0.7499, 0.2876], ["Si", 0.7453, 0.5, 0.2863], ["Si", 0.125, 0.125, 0.2504], ["Si", 0.375, 0.375, 0.2504], ["Si", 0.125, 0.625, 0.2504], ["Si", 0.375, 0.875, 0.2504], ["Si", 0.625, 0.125, 0.2504], ["Si", 0.875, 0.375, 0.2504], ["Si", 0.625, 0.625, 0.2504], ["Si", 0.875, 0.875, 0.2504], ["Si", 0.0, 0.0, 0.2147], ["Si", 0.25, 0.25, 0.2147], ["Si", 0.0, 0.5, 0.2147], ["Si", 0.25, 0.75, 0.2147], ["Si", 0.5, 0.0, 0.2147], ["Si", 0.75, 0.25, 0.2147], ["Si", 0.5, 0.5, 0.2147], ["Si", 0.75, 0.75, 0.2147], ["Si", 0.125, 0.375, 0.1789], ["Si", 0.375, 0.125, 0.1789], ["Si", 0.125, 0.875, 0.1789], ["Si", 0.375, 0.625, 0.1789], ["Si", 0.625, 0.375, 0.1789], ["Si", 0.875, 0.125, 0.1789], ["Si", 0.625, 0.875, 0.1789], ["Si", 0.875, 0.625, 0.1789], ["Si", 0.0, 0.25, 0.1431], ["Si", 0.25, 0.0, 0.1431], ["Si", 0.0, 0.75, 0.1431], ["Si", 0.25, 0.5, 0.1431], ["Si", 0.5, 0.25, 0.1431], ["Si", 0.75, 0.0, 0.1431], ["Si", 0.5, 0.75, 0.1431], ["Si", 0.75, 0.5, 0.1431], ["Si", 0.125, 0.125, 0.1073], ["Si", 0.375, 0.375, 0.1073], ["Si", 0.125, 0.625, 0.1073], ["Si", 0.375, 0.875, 0.1073], ["Si", 0.625, 0.125, 0.1073], ["Si", 0.875, 0.375, 0.1073], ["Si", 0.625, 0.625, 0.1073], ["Si", 0.875, 0.875, 0.1073], ["Si", 0.9965, 0.0032, 0.072], ["Si", 0.2469, 0.2531, 0.0717], ["Si", 0.9977, 0.5035, 0.0697], ["Si", 0.2471, 0.7525, 0.0705], ["Si", 0.4979, 0.0013, 0.0709], ["Si", 0.7477, 0.2527, 0.0706], ["Si", 0.502, 0.5003, 0.072], ["Si", 0.7492, 0.7507, 0.0717], ["Si", 0.1234, 0.3772, 0.0339], ["Si", 0.3734, 0.1304, 0.0359], ["Si", 0.121, 0.8826, 0.0351], ["Si", 0.3785, 0.6264, 0.0365], ["Si", 0.6241, 0.3784, 0.0342], ["Si", 0.8672, 0.1229, 0.0352], ["Si", 0.6272, 0.8783, 0.0359], ["Si", 0.87, 0.6294, 0.0332], ["Si", 0.0147, 0.2253, 0.0017], ["Si", 0.2264, 0.0312, 0.0008], ["Si", 0.966, 0.7892, 0.0012], ["Si", 0.2804, 0.4783, 0.0018], ["Si", 0.4802, 0.2706, 0.9997], ["Si", 0.756, 0.9881, 0.9968], ["Si", 0.5255, 0.7311, 0.0021], ["Si", 0.7241, 0.5232, 0.9972], ["O", 0.7959, 0.8747, 0.7807], ["O", 0.1919, 0.4144, 0.6798], ["O", 0.2747, 0.1752, 0.6662], ["O", 0.5381, 0.0356, 0.3981], ["O", 0.4052, 0.4763, 0.6526], ["O", 0.0337, 0.5158, 0.3917], ["B", 0.1179, 0.5153, 0.6839], ["O", 0.03, 0.9553, 0.8775], ["O", 0.8323, 0.6096, 0.8285], ["O", 0.0076, 0.6784, 0.8992], ["Nb", 0.4285, 0.1302, 0.8713], ["O", 0.1727, 0.4009, 0.8413], ["O", 0.9068, 0.3116, 0.4534], ["O", 0.5156, 0.5359, 0.397], ["O", 0.5203, 0.2695, 0.8828], ["O", 0.9439, 0.2679, 0.9654], ["O", 0.3816, 0.8773, 0.3694], ["O", 0.1198, 0.1284, 0.9886], ["O", 0.6309, 0.0388, 0.7485], ["B", 0.1649, 0.1136, 0.6659], ["O", 0.365, 0.376, 0.3713], ["O", 0.254, 0.7808, 0.9266], ["O", 0.0489, 0.9912, 0.394], ["O", 0.5991, 0.4036, 0.5929], ["Nb", 0.3947, 0.8974, 0.9324], ["O", 0.8439, 0.4639, 0.6041], ["O", 0.3036, 0.9828, 0.8807], ["B", 0.6459, 0.2526, 0.8883], ["O", 0.7397, 0.7461, 0.9037], ["Nb", 0.905, 0.7878, 0.7997], ["O", 0.7939, 0.2179, 0.5762], ["B", 0.0343, 0.576, 0.4239], ["O", 0.854, 0.4297, 0.7103], ["O", 0.7762, 0.4625, 0.9603], ["Nb", 0.318, 0.8609, 0.7617], ["O", 0.2643, 0.9415, 0.8052], ["O", 0.9983, 0.2915, 0.8927], ["O", 0.7319, 0.2141, 0.3897], ["O", 0.4937, 0.82, 0.8966], ["O", 0.4696, 0.8079, 0.9681], ["Nb", 0.3956, 0.2393, 0.7769], ["O", 0.5117, 0.2745, 0.6613], ["O", 0.8634, 0.8865, 0.9857], ["O", 0.6764, 0.2139, 0.4634], ["O", 0.2683, 0.2204, 0.8924], ["O", 0.8805, 0.8668, 0.3667], ["Nb", 0.0768, 0.8426, 0.4216], ["O", 0.257, 0.7062, 0.7657], ["Nb", 0.1357, 0.2587, 0.8664], ["Nb", 0.897, 0.321, 0.7432], ["B", 0.9798, 0.2244, 0.6715], ["O", 0.4108, 0.4067, 0.7933], ["O", 0.1231, 0.1189, 0.8348], ["B", 0.5185, 0.9908, 0.7559], ["O", 0.0357, 0.9102, 0.8047], ["O", 0.3044, 0.8749, 0.7102], ["Nb", 0.7569, 0.4394, 0.8332], ["O", 0.9702, 0.1634, 0.7737], ["Nb", 0.8651, 0.4542, 0.6516], ["O", 0.7185, 0.2974, 0.8612], ["Nb", 0.6769, 0.105, 0.4242], ["Nb", 0.2277, 0.5729, 0.8474], ["Nb", 0.5592, 0.4186, 0.639], ["B", 0.6036, 0.1259, 0.9437], ["O", 0.0408, 0.733, 0.9676], ["O", 0.3771, 0.3741, 0.9876], ["O", 0.4937, 0.8667, 0.7614], ["B", 0.6537, 0.1619, 0.7539], ["O", 0.0429, 0.4301, 0.7586], ["Nb", 0.671, 0.5755, 0.4158], ["O", 0.1657, 0.2707, 0.3974], ["Nb", 0.0774, 0.333, 0.44], ["Nb", 0.8554, 0.6602, 0.8799], ["Nb", 0.902, 0.3858, 0.9315], ["O", 0.8867, 0.2856, 0.6536], ["Nb", 0.3445, 0.3266, 0.6802], ["O", 0.8974, 0.8146, 0.8519], ["O", 0.159, 0.9669, 0.7434], ["O", 0.7592, 0.4875, 0.3889], ["O", 0.869, 0.3928, 0.5224], ["O", 0.8288, 0.484, 0.8849], ["O", 0.2001, 0.7576, 0.395], ["O", 0.5935, 0.4824, 0.8218], ["O", 0.1399, 0.5957, 0.7105], ["O", 0.1589, 0.2708, 0.4734], ["O", 0.1069, 0.6019, 0.8109], ["O", 0.9844, 0.6898, 0.4285], ["B", 0.4686, 0.4826, 0.8165], ["O", 0.8029, 0.9774, 0.8812], ["O", 0.6859, 0.1956, 0.9175], ["O", 0.7867, 0.9943, 0.4312], ["O", 0.7079, 0.7324, 0.3958], ["O", 0.1535, 0.0012, 0.6808], ["O", 0.3822, 0.1846, 0.8255], ["O", 0.4135, 0.0616, 0.7575], ["O", 0.2056, 0.7572, 0.8531], ["O", 0.7542, 0.2189, 0.7409], ["O", 0.5703, 0.2306, 0.7725], ["O", 0.0886, 0.5083, 0.45], ["O", 0.5413, 0.2133, 0.9652], ["O", 0.6835, 0.041, 0.963], ["Nb", 0.6404, 0.8794, 0.8748], ["O", 0.9886, 0.2282, 0.707], ["Nb", 0.1028, 0.0788, 0.7838], ["O", 0.6209, 0.6276, 0.9864], ["O", 0.0644, 0.1672, 0.651], ["O", 0.9596, 0.6876, 0.759], ["O", 0.2925, 0.9883, 0.9644], ["O", 0.6938, 0.4973, 0.6604], ["Nb", 0.097, 0.5898, 0.7602], ["B", 0.2056, 0.9497, 0.7093], ["B", 0.9085, 0.9264, 0.8716], ["O", 0.5054, 0.0493, 0.9236], ["O", 0.5503, 0.0287, 0.8554], ["O", 0.6504, 0.3401, 0.5223], ["O", 0.1396, 0.8871, 0.4604], ["O", 0.8293, 0.3771, 0.7945], ["O", 0.7076, 0.5032, 0.4617], ["O", 0.2217, 0.1956, 0.7712], ["Nb", 0.764, 0.3553, 0.483], ["O", 0.2353, 0.5577, 0.9675], ["O", 0.0188, 0.491, 0.9401], ["O", 0.6473, 0.7953, 0.837], ["O", 0.3953, 0.5627, 0.8352], ["Nb", 0.7587, 0.3618, 0.5623], ["O", 0.9052, 0.3478, 0.3602], ["Nb", 0.1445, 0.6528, 0.9355], ["Nb", 0.1786, 0.921, 0.851], ["O", 0.2172, 0.5551, 0.8944], ["O", 0.3782, 0.3148, 0.7266], ["O", 0.0178, 0.5304, 0.6617]]}, "definitions": "The barrier for holes is the channel's valence edge less the insulator's, and that for electrons is the insulator's conduction edge less the channel's. By our own rule, the glass's valence edge passes over one filled level for every 20 anions, which in oxides usually puts it 0.2 to 0.7 eV under the highest, and with nitrogen can put it further. Its conduction edge passes over up to as many empty levels that are spread over fewer than ten atoms.", "notes_on_the_results": {"why_null": "Most of this design's stacks have no gap, so charge can cross their interfaces and pin the line-up. The mean barriers are left null, as are those of each stack with no gap."}, "run_times": ["r²SCAN and HSE06 on the channel's crystal in our DFT code (8 atoms): 26 s on 16 vCPUs (Intel Xeon).", "melt, quench and vibrations of the glass with PET-MAD, 6 runs (109 atoms): 901 to 1,886 s each on 4 vCPUs (AMD EPYC, Intel Xeon).", "r²SCAN relaxation of the glass in our DFT code, 6 runs (109 atoms): 312 to 1,096 s each on 16 vCPUs (AMD EPYC, Intel Xeon).", "levels of the glass in our DFT code, once with HSE06 and twice with dielectric-dependent PBE0, 6 runs (109 atoms): 533 to 771 s each on 16 vCPUs (AMD EPYC, Intel Xeon).", "melt and quench of the insulator on the channel with PET-MAD, 10 runs (219 atoms): 747 to 1,270 s each on 16 vCPUs (AMD EPYC, Intel Xeon).", "r²SCAN relaxation of the stack in our DFT code, 10 runs (219 atoms): 192 to 514 s each on 16 vCPUs (Intel Xeon)."]}